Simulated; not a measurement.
{"formula": "AgCdInS3", "space_group": "Cm", "property": "point defect", "of": {"defect": "Y on Cd's site"}, "method": {"name": "r²SCAN+rVV10 supercell at one k-point, searched from several starting structures in PBEsol, corrected for its size, and set against HSE06's band edges", "program": "VASP 6.6.1, with our DFT code for the band edges and the permittivity, and pydefect 0.10.1 for the correction"}, "notes": ["Charges from +1 to −1 were calculated, in a supercell of 48 atoms whose images lie 10.0 Å apart. There, at one mean-value k-point, away from Γ, VASP relaxed nine defect structures with PBEsol, and then, with r²SCAN+rVV10, the best at each charge that the defect held. A relaxation stops, often at its first step in the second functional, once it is predicted to gain under 4 meV more in the first or 8 meV in the second, and that gain is counted. One that runs out of steps may have up to 50 meV left. The size correction (after Kumagai and Oba) uses a static permittivity of 9.2 to 10.3 by axis.", "Only the nearest neighbours are listed, so longer bonds may be left out.", "The remaining notes are on the crystal's structure and ground state.", "r²SCAN+rVV10 puts Cu's and Ag's filled d levels too high, so such a compound's gap is typically 0.6 to 1.1 eV too narrow, and can close."], "caution": "Some of these results are doubtful; see the notes after them.", "values": {"host_band_gap_eV": 1.25, "stable_charges": [1, 0], "transition_levels": [{"charges": "+1/0", "above_valence_band_eV": 1.23, "below_conduction_band_eV": 0.02, "kind": "shallow donor"}], "formation_energy_with_fermi_level_at_valence_band_top_eV": {"+1": 0.61, "0": 1.84}, "formation_energy_with_fermi_level_in_mid_gap_eV": 1.24, "growth_for_these_energies": {"favours_the_defect": "most", "chemical_potentials_from_elements_at_0_K_eV": {"Y": -5.64, "Cd": -1.25}, "in_equilibrium_with": ["the phases into which the crystal would decompose, in its place", "elemental Ag", "solid Ag₂S from the Materials Project", "solid CdS from the Materials Project", "solid YAgS₂ (structure by analogy)"]}}, "structure": {"cell": {"a": 13.647, "b": 4.076, "c": 5.87, "beta": 115.59}, "sites": [["Ag", "2a", 0, 0, 0], ["Cd", "2a", 0.3358, 0, 0.3373], ["In", "2a", 0.6627, 0, 0.6511], ["S", "2a", 0.167, 0, 0.9073], ["S", "2a", 0.5004, 0, 0.2547], ["S", "2a", 0.829, 0, 0.5848]], "relaxed_in": "r²SCAN+rVV10", "starting_structure": "a calculated one, made by putting other elements into a structure from the Materials Project or the Crystallography Open Database and relaxing it with the learned potential PET-OMat"}, "ground_state": {"method": "r²SCAN+rVV10", "program": "our DFT code", "energy_above_hull_meV_per_atom": 20, "magnetic_order": "none"}, "notes_on_the_results": {"notes": ["Aligned by the mean electrostatic potential, HSE06's valence-band top lies 0.46 eV below r²SCAN+rVV10's, and its conduction-band bottom 0.24 eV above r²SCAN+rVV10's, whose gap is 0.55 eV with the supercell's settings. Unless it is said below, a deep level stays put while those edges move, so its depth changes by that edge's shift.", "The level (+1/0) is shallow: no deeper state of its electron was found by a search that began in PBEsol, and a hydrogen-like model with a calculated band mass of 0.15 free-electron masses binds it by roughly 0.022 eV.", "At a charge of +1, it has 4 S at 2.58 to 2.65 Å, where Cd had 4 S at 2.49 to 2.58 Å.", "These energies put the crystal 20 meV per atom above its competing phases of other formulas, which is within the functional's error, so it is taken as level with them, which narrows the chemical potentials' range or fixes them.", "At a charge of −1 the extra electrons spread widely from each of the search's usual starting structures that settled in PBEsol, whose conduction band lies too low. So three distorted starting structures were relaxed again at a k-point where that band lies 0.31 eV higher. The lowest structure that kept those electrons localised was relaxed in r²SCAN+rVV10 at the usual k-point, and kept them there too.", "With the Fermi level at the valence-band top, the formation energy is 3.91 eV at a charge of −1. By these runs that charge is never stable, and in a larger cell the defect may not keep it."], "on_the_method": {"known_error": "Twenty donors' levels were 0.15 eV from measured ones on average, but the seven deeper than 0.1 eV were 0.4 off and the worst 1.4; formation energies were 0.5 eV off for Schottky and Frenkel pairs, nearly all in halides, and a like calculation of neutral oxygen vacancies was 0.8 eV off."}}, "run_times": {"this_property": ["Our DFT code, r²SCAN single point, 2 runs (6 atoms): 6 s (64 k-points) and 18 s (243 k-points) on 4 vCPUs (Intel Xeon).", "Our DFT code, r²SCAN single point with band energies, 2 runs (6 atoms, 144 k-points): 10 s (bands at 10 k-points) and 29 s (bands at 283 k-points) on 4 vCPUs (Intel Xeon).", "Our DFT code, HSE06 single point with band energies (6 atoms, 135 k-points, bands at 1 k-point): 2.4 min on 16 vCPUs (Intel Xeon).", "Our DFT code, r²SCAN single point with band energies (6 atoms, 135 k-points, bands at 4 k-points): 5 s on 4 vCPUs (Intel Xeon 6975P-C).", "Our DFT code, r²SCAN DFPT Γ-point phonons, permittivity and Born charges with their ground state (6 atoms, 243 k-points, further k-points of its own for the field's response): 7 s on one H100 GPU.", "pydefect, finite-size charge corrections, 12 runs: 2 to 3 s each on 4 vCPUs, summing to 33 s.", "Its runs, timed or not, include those on the perfect crystal, and any on an element, but not those behind its hull of competing phases."]}}